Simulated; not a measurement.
{"material": "amorphous Si₈₀Ca₂₀ oxynitride with 52% N", "nominal_atomic_percent": {"Ca": 8.24, "N": 30.59, "O": 28.24, "Si": 32.94}, "how_its_cells_were_made": "The learned potential PET-MAD-S 1.6 cooled 6 melts of about 98 atoms (starting temperature 3700 to 4200 K) at 82 to 93 K/ps, with its pressure corrected to DFT's, to 45% of their starting temperature, and then to 300 K in a few ps. VASP, in r²SCAN+rVV10 without spin, then relaxed each glass's atoms and volume at 0 K. Springs kept the hot anions from pairing. So fast a quench leaves more disorder than a real glass has, and the composition may really crystallise or unmix.", "cell": "Number 3 of 6. One cell's values scatter about the glass's.", "atoms_in_the_cell": {"Ca": 8, "N": 30, "O": 27, "Si": 32}, "structure": {"method": "A learned potential's quench, last relaxed in r²SCAN+rVV10 by our DFT code.", "cubic_cell_side_angstrom": 10.627, "positions_angstrom": {"Ca": [[9.51, 1.07, 4.78], [10.0, 1.12, 8.94], [3.15, 10.01, 0.88], [1.82, 3.41, 9.15], [6.05, 5.27, 4.19], [6.77, 7.47, 9.74], [3.16, 7.18, 6.74], [2.49, 4.86, 4.31]], "N": [[6.06, 10.5, 8.23], [10.07, 7.72, 9.24], [1.5, 9.05, 5.24], [8.84, 5.81, 0.05], [10.57, 7.04, 3.98], [9.2, 8.43, 1.55], [7.51, 0.65, 2.25], [0.95, 9.43, 8.23], [2.5, 3.09, 2.8], [8.74, 5.62, 2.57], [7.49, 3.35, 1.3], [7.86, 1.57, 9.61], [7.71, 2.81, 4.15], [2.27, 7.01, 9.11], [9.86, 0.05, 0.86], [1.7, 1.38, 7.63], [7.19, 9.53, 0.02], [3.94, 3.99, 8.16], [8.88, 10.08, 7.84], [5.67, 1.25, 0.25], [4.93, 2.14, 2.72], [9.5, 5.17, 5.74], [9.9, 7.8, 6.56], [4.52, 5.75, 10.31], [3.47, 2.78, 5.63], [3.5, 9.86, 6.78], [0.9, 1.96, 4.8], [7.87, 6.9, 5.0], [4.81, 7.98, 8.56], [3.08, 0.55, 4.07]], "O": [[1.28, 0.9, 2.08], [5.6, 1.17, 5.06], [4.08, 7.8, 0.67], [4.36, 5.34, 5.71], [5.01, 10.0, 2.23], [9.7, 2.23, 2.44], [4.52, 4.85, 2.25], [9.29, 9.33, 4.57], [6.84, 8.93, 3.54], [0.4, 2.36, 10.6], [0.98, 3.55, 6.88], [7.03, 9.3, 6.06], [5.19, 7.17, 2.79], [1.12, 8.91, 2.51], [6.53, 6.05, 1.12], [6.04, 3.5, 6.16], [3.76, 3.31, 0.22], [8.15, 6.34, 8.01], [1.24, 9.02, 0.14], [6.21, 3.81, 9.72], [7.73, 1.28, 6.38], [3.38, 10.27, 9.17], [1.5, 5.9, 6.14], [0.48, 6.6, 1.42], [4.23, 8.81, 4.5], [2.57, 6.66, 3.09], [10.45, 5.14, 8.32]], "Si": [[5.26, 8.72, 3.25], [5.79, 0.84, 1.91], [3.81, 7.18, 9.71], [9.49, 6.75, 1.41], [0.32, 5.01, 6.7], [8.28, 9.97, 1.2], [4.44, 3.91, 6.57], [0.03, 8.36, 5.1], [7.79, 8.64, 4.8], [6.79, 2.24, 5.41], [6.86, 2.55, 10.5], [3.89, 3.32, 1.9], [2.26, 10.46, 7.87], [4.63, 4.2, 9.66], [0.08, 9.26, 1.28], [4.59, 9.6, 8.13], [1.8, 2.27, 6.19], [7.79, 5.02, 1.22], [4.84, 6.3, 1.35], [7.41, 10.45, 7.17], [1.18, 7.27, 2.79], [1.12, 8.14, 9.38], [10.62, 1.54, 1.26], [8.73, 6.55, 6.47], [9.98, 8.87, 7.89], [9.45, 6.17, 9.12], [8.05, 2.31, 2.58], [6.73, 0.29, 9.8], [4.24, 1.75, 4.36], [2.99, 9.77, 5.09], [9.24, 5.99, 4.17], [1.86, 1.67, 3.44]]}}, "density": {"method": "The volume that VASP's r²SCAN+rVV10 gave after the learned potential's quench.", "known_error": "It was 4% from the measured density (root mean square) in 45 oxide glasses and dense films.", "g_per_cm3": 2.87}, "thermal_conductivity": {"method": "Calculated by the harmonic theory of Allen and Feldman, in r²SCAN+rVV10 without spin, by our plane-wave PAW DFT code. That relaxed the cell's atoms again at its volume, to 0.003 eV/Å, and found its force constants by perturbation theory, at 500 eV and Γ. They were interpolated to 4×4×4 wavevectors, with the long-ranged forces of the Born charges. A mode's diffusivity sums its couplings to the others by the heat flux, and we gave that sum's delta function a Gaussian's standard deviation of 1.6 meV, which is four spacings of the lower half of the modes. The modes have Bose–Einstein statistics, and the structure is frozen at every temperature. Anharmonicity, the long free paths of sound waves, any electrons' heat and a film's interfaces are left out.", "known_error": "It usually reads low, and it failed its check on films. For about 55 bulk oxide glasses at room temperature, it gave a median 0.8 of the measured value, and 0.65 to 1.1 for eight in ten. About a quarter of those were measured as diffusivities, which we multiplied by our own heat capacities. For 19 oxide and nitride films the median was 0.8 too, but that range was 0.5 to 1.6, and it predicted the changes between one laboratory's films no better than assuming none. In–Zn and In–Ga–Zn oxides read 0.45 to 0.75, and no oxide of Hf or Zr could be checked. Other temperatures are nearly unchecked, and the cold values can be much lower still, as Si₃N₄'s was at 100 K.", "at_300_k_w_per_m_k": 1.05, "along_x_y_and_z_at_300_k_w_per_m_k": [1.05, 0.919, 1.17], "by_temperature_w_per_m_k": {"100 K": 0.453, "150 K": 0.674, "200 K": 0.837, "250 K": 0.958, "300 K": 1.05, "400 K": 1.17, "500 K": 1.25, "600 K": 1.3}}, "dielectric_response": {"method": "Perturbation theory in r²SCAN+rVV10 by our DFT code, on a shifted 2×2×2 mesh, with the ions' part from the harmonic modes at Γ. One soft mode can dominate that part in a cell.", "known_error": "These weren't themselves checked against measurements. In 356 oxide cells both constants were a median 2% above those of a method in VASP, whose static constant erred by about 25% against measured oxides. That one was 1.6 to 1.8 times too high for five of nine films with much La or Zr, and only 0.4 to 0.6 of the four highest measured constants, those of Nb₂O₅, SrTa₂O₆, LaLuO₃ and a bismuth borate.", "electronic_dielectric_constant": 3.3, "static_dielectric_constant": 8.89, "mean_born_charges_e": {"Ca": 2.44, "N": -2.28, "O": -1.93, "Si": 3.15}}, "run_times": ["r²SCAN+rVV10 relaxation, perturbation theory with a field and Allen–Feldman sums in our DFT code (97 atoms): 429 s on 16 vCPUs (AMD EPYC)."]}